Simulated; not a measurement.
{"formula": "Nb5Pt3O", "space_group": "P6_3/mcm", "property": "optical response and colour of a metal", "method": {"name": "r²SCAN", "program": "dft", "known_error": "In our tests on 21 metals, its reflectance near 633 nm missed the measured one by 4 percentage points in the median, but by 19 to 28 in copper, TiN and AuAl₂, and in an earlier test by 38 in VN."}, "notes": ["The spectrum is that of independent particles, without local fields or spin–orbit coupling. The free electrons' damping isn't calculated, but taken as 0.1 eV. The transitions between bands are smeared by 0.1 eV, and their lifetimes, which would smooth peaks and dips, are left out.", "A reflectance is a flat surface's at normal incidence, and the colour is that of its mirror reflection in daylight. They and ε are means over polarisations. The film is free-standing and has that mean ε, and the sunlight is AM1.5G. The sphere is far smaller than the wavelength, and a value for a range is a mean over photon energy. The dip is the lowest clear local minimum from 390 to 750 nm, and its place is only rough.", "The lowest plasmon is taken as the first energy at which ε₁ rises through zero with an ε₂ under 2, or under 5 if that zero is sharp. The strongest peak of energy loss can lie far higher. Over 8 eV ε₁ often grazes zero, so the plasmon can be many eV wide, and another zero could have counted. Its energy hasn't been tested against measurement."], "values": {"unscreened_plasma_energy_of_free_electrons_eV": 2.88, "least_unscreened_plasma_energy_over_polarisations_eV": 2.02, "polarisation_of_plasmon_and_onset": "along c", "lowest_plasmon_eV": 15.2, "interband_onset_eV": null, "reflectance_percent": {"450 nm": 51, "550 nm": 57, "633 nm": 56, "650 nm": 56}, "permittivity_at_633_nm": {"ε1": 3.5, "ε2": 27}, "dip_in_reflectance": {"wavelength_nm": 460, "reflectance_percent": 50}, "interband_ε2": {"0.5 eV": 109, "0.75 eV": 71, "1 eV": 46, "1.25 eV": 33, "1.5 eV": 31, "2 eV": 26, "3 eV": 21, "5 eV": 11}, "colour_CIELAB": {"L*": 80, "a*": -1, "b*": 4, "C*": 5}, "sunlight_absorbed_by_an_opaque_piece_percent": 40, "daylight_through_a_10_nm_film_percent": 18, "width_of_hyperbolic_range_eV": 0.0, "absorption_of_a_small_sphere_in_water_um2_per_um3": {"400 to 700 nm": 11, "700 to 1350 nm": 4.2}, "mean_interband_ε2_from_800_to_2500_nm": 54}, "structure": {"cell": {"a": 7.997, "c": 5.035}, "sites": [["Nb", "4d", "1/3", "2/3", 0], ["Nb", "6g", 0.237, 0, 0.25], ["Pt", "6g", 0.5957, 0, 0.25], ["O", "2b", 0, 0, 0]], "relaxed_in": "r²SCAN", "starting_structure": "a calculated one from the Materials Project"}, "ground_state": {"method": "r²SCAN", "program": "dft", "energy_above_hull_meV_per_atom": 26, "magnetic_order": "none"}, "notes_on_the_results": {"notes": ["The free electrons' plasma energy is 2.88 eV (2.0 across c and 4.1 along c). The plasmon is given for light polarised along c, where the crystal conducts best. That polarisation's ε₁ first rises through zero at 2.69 eV, but with an ε₂ of 17 that is too damped to count as a plasmon. The lowest zero that is sharp, or has little loss, is the plasmon at 15.20 eV.", "For light polarised along c, the ε₂ of the transitions between bands is already over 1 at 0.3 eV, the lowest energy that is looked at, so no onset is given. A clear window, in which it stays under 1 just above the plasmon, is looked for only where the plasmon lies under 5 eV.", "At 633 nm, by axis, ε is 5.9 + 25i across c and −1.2 + 29i along c. Depending on the polarisation, it reflects 54% across c and 60% along c, a contrast of 6 points.", "The absorption of a small sphere of it in water has no strong, clear peak between 0.5 and 5 eV, but rises to 51 μm² per μm³ by 5 eV. The sphere's plasmon needs ε₁ near −3.5 and a small ε₂.", "From 1.14 eV to 2.68 eV, ε₁ is negative for one polarisation and positive for another, and that is the widest of several such stretches. But to count as hyperbolic it has to be larger in size than ε₂ in both, and no such range is 0.05 eV wide. Within that stretch it comes nearest at 1.69 eV, where ε is 6.6 + 25i across c and −7.2 + 26i along c."]}, "run_times": {"this_property": ["r²SCAN single point with independent-particle optics (18 atoms, 324 k-points, 165 empty bands): 2.2 h on 16 vCPUs (AMD EPYC)."]}}